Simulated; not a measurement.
{"formula": "KPuSn2F8", "space_group": "P-1", "property": "magnetic ground state among collinear orders", "method": {"name": "r²SCAN", "program": "dft", "known_error": "On compounds of Ce, Yb and the actinides in our tests, it told rightly whether a magnet has a net moment or is an antiferromagnet in 29 of 41, and gave moments to 30 of 43 that have no magnetic order."}, "notes": ["The moments are spins alone, and a site's is that within a sphere whose radius is about 0.4 of its atom's shortest bond.", "The values with spin–orbit coupling rest on a further run, with no atom moved and the spins started along c. All the others leave it out. A small change in an actinide's spin doesn't show that the coupling matters little.", "A partly filled 5f shell has several states in r²SCAN, and a calculation can end in one that is up to 0.1 eV per atom above the lowest, with another gap and another ranking of the magnetic orders.", "The moments on plutonium are the spins alone, without the orbital moment, which opposes the spin and is usually as large or larger. The real moments on plutonium, and their order, may be quite different, or they may vanish. With five 5f electrons plutonium's real moment is about 1 μB at most, and with six it is zero, so a larger spin here doesn't mean a larger real moment.", "r²SCAN puts the filled 5f levels of plutonium too high and the empty ones too low, so the real gap may be much wider than r²SCAN's, as it was by 1.5 to 2 eV in our tests of three dioxides.", "With spin–orbit coupling a gap in r²SCAN is usually too narrow, so it needn't be nearer the real one than the gap without."], "caution": "Some of these results are doubtful; see the notes after them.", "values": {"magnetic_order": "ferromagnetic", "kind_of_order_is_decided_in_this_method": false, "net_moment_μB_per_formula_unit": 5.0, "magnetisation_T": 0.27, "site_moments_μB": {"Pu": 4.32}, "with_spin_orbit": {"sizes_of_spin_moments_μB": {"Pu": 4.17}, "net_spin_moment_μB_per_formula_unit": 4.86}, "without_it_on_the_same_k_points": {"sizes_of_spin_moments_μB": {"Pu": 4.32}, "net_spin_moment_μB_per_formula_unit": 5.0}, "list_of_orders": [{"order": "spins opposed in all of the Pu–Pu pairs at 4.25 Å, all at 6.19 Å and none at 8.23 Å", "energy_meV_per_magnetic_atom": -0.2}, {"order": "spins opposed in all of the Pu–Pu pairs at 4.25 Å, none at 6.19 Å and none at 8.23 Å", "energy_meV_per_magnetic_atom": -0.2}, {"order": "spins opposed in all of the Pu–Pu pairs at 4.25 Å, all at 6.19 Å and all at 8.23 Å", "energy_meV_per_magnetic_atom": -0.1}, {"order": "spins opposed in all of the Pu–Pu pairs at 4.25 Å, none at 6.19 Å and all at 8.23 Å", "energy_meV_per_magnetic_atom": -0.1}, {"order": "parallel spins", "energy_meV_per_magnetic_atom": 0}]}, "structure": {"cell": {"a": 4.252, "b": 6.186, "c": 8.233, "alpha": 85.93, "beta": 89.59, "gamma": 90.14}, "sites": [["K", "1a", 0, 0, 0], ["Pu", "1b", 0, 0, 0.5], ["Sn", "2i", 0.4958, 0.4625, 0.2464], ["F", "2i", 0.0049, 0.3017, 0.2765], ["F", "2i", 0.0051, 0.7982, 0.2887], ["F", "2i", 0.4971, 0.7329, 0.9452], ["F", "2i", 0.4984, 0.8178, 0.5718]], "relaxed_in": "r²SCAN", "starting_structure": "a calculated one from the Alexandria database"}, "ground_state": {"method": "r²SCAN", "program": "dft", "energy_above_hull_meV_per_atom": 73}, "notes_on_the_results": {"notes": ["By their coarse meshes of k-points, the list's energies can be several meV off.", "The lowest orders that were compared lie within 1 meV per magnetic atom of each other, so in this method the crystal would order only below about 10 K, if at all, unless other pairs of spins couple more strongly.", "The crystal's relaxation moved far from the starting structure.", "The crystal's structure is within 0.1 Å of space group P2/m.", "The magnetic order is undecided, since the lowest states are too close to rank with confidence. One of them has opposed spins and no net moment, and the values are for another.", "No state is clearly lower than this one, of those found from eight collinear starts. The list's distances and energies, per Pu, are from rougher runs with fewer k-points, on the structure relaxed from parallel spins. With the two compared states relaxed and with the full k-points, the best other state lies 0.2 meV per Pu lower. That is so slight that parallel spins are shown by convention. The gap depends on the order: in r²SCAN and on the same k-points, another state, with opposed spins and no net moment, has a gap that is 0.07 eV wider. The list leaves out further states, from 0.0 up."]}}